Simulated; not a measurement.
{"series": "Exchange of hydroxide, oxide or water for C₄H₆O₅, to give Si(IV) with 1 × L-malate, at a net charge of q", "what_changes": "the net charge q, by protons", "about": "These values are gathered from the members' own records, and the series may have further members that aren't given here. A pair of members is compared in the methods that have both. The methods disagree on it if two put it in opposite orders, each by more than any stated margin, and it's otherwise too close to tell if one is within that margin. Signs are counted likewise. A percentage is null where the mean size is within the margin. Agreement between methods doesn't show that they're right.", "quantities": [{"quantity": "log₁₀ K of exchange, with 12 outer waters", "methods_and_checks": ["Single points in def2-TZVPD and SMD water, with any CCSD(T) in a local approximation (DLPNO) and near its basis limit, on B3LYP-D4's structures and vibrations of the lowest forms that a learned potential proposed, at 25 °C. Any CCSD(T) has ωB97M-V's outer waters. All methods share their arrangements, which scatter by about 6 kJ/mol a solute, so small differences between members may be chance. We found too few measured constants of this sort to check it. As a rough guide, this is the check of our binding constants. Against 553 binding constants that were measured, or follow from measured constants, ωB97M-V's values with 12 outer waters were 2.5 powers of ten off on average (50% of their mean size), with a mean error of +1.8."], "members": [{"member": "q = 0", "note": "[Si(OH)₄] + C₄H₆O₅ ⇌ [Si(C₄H₄O₅)(OH)₂(H₂O)] + H₂O.", "ωB97M-V": -2.2, "PBE0-D3(BJ)": -3.1, "r²SCAN-D4": -3.2, "CCSD(T)": -2.4}, {"member": "q = −1", "note": "[SiO(OH)₃]⁻ + C₄H₆O₅ ⇌ [Si(C₄H₄O₅)(OH)₃]⁻ + H₂O.", "ωB97M-V": 4.7, "PBE0-D3(BJ)": 3.6, "r²SCAN-D4": 2.8, "CCSD(T)": 4.9}, {"member": "q = −2", "note": "[SiO₂(OH)₂]²⁻ + C₄H₆O₅ ⇌ [Si(C₄H₃O₅)(OH)₃]²⁻ + H₂O.", "ωB97M-V": 12.3, "PBE0-D3(BJ)": 10.1, "r²SCAN-D4": 8.4}], "agreement": {"margin": 0.5, "all methods": {"on_each_member's_sign": {"agree": 3, "disagree": 0}, "on_each_pair's_order": {"agree": 3, "disagree": 0}}, "PBE0-D3(BJ) against ωB97M-V": {"on_each_member's_sign": {"agree": 3, "disagree": 0}, "on_each_pair's_order": {"agree": 3, "disagree": 0}, "mean_difference": -1.4, "mean_absolute_difference_as_percent_of_the_mean_size": 21.9, "mean_absolute_difference_in_changes_between_members_as_percent_of_their_mean_size": 9.0}, "r²SCAN-D4 against ωB97M-V": {"on_each_member's_sign": {"agree": 3, "disagree": 0}, "on_each_pair's_order": {"agree": 3, "disagree": 0}, "mean_difference": -2.27, "mean_absolute_difference_as_percent_of_the_mean_size": 35.4, "mean_absolute_difference_in_changes_between_members_as_percent_of_their_mean_size": 20.0}, "CCSD(T) against ωB97M-V": {"on_each_member's_sign": {"agree": 2, "disagree": 0}, "on_each_pair's_order": {"agree": 1, "disagree": 0}, "mean_difference": 0.0, "mean_absolute_difference_as_percent_of_the_mean_size": 5.8, "mean_absolute_difference_in_changes_between_members_as_percent_of_their_mean_size": 5.8}}}, {"quantity": "log₁₀ K of exchange, with no outer waters", "methods_and_checks": ["Single points in def2-TZVPD and SMD water, with any CCSD(T) in a local approximation (DLPNO) and near its basis limit, on B3LYP-D4's structures and vibrations of the lowest forms that a learned potential proposed, at 25 °C. Each species' form was chosen by ωB97M-V, allowing for outer waters, and so needn't be its lowest without them, or in another method. We found too few measured constants of this sort to check it. As a rough guide, this is the check of our binding constants. Against 553 binding constants that were measured, or follow from measured constants, ωB97M-V's values with no outer waters were 9.3 powers of ten off on average (185% of their mean size), with a mean error of +9.3."], "members": [{"member": "q = 0", "note": "[Si(OH)₄] + C₄H₆O₅ ⇌ [Si(C₄H₄O₅)(OH)₂(H₂O)] + H₂O.", "ωB97M-V": -4.3, "PBE0-D3(BJ)": -4.7, "r²SCAN-D4": -4.7, "LC-ωPBE-D3(BJ)": -4.0, "CCSD(T)": -4.5}, {"member": "q = −1", "note": "[SiO(OH)₃]⁻ + C₄H₆O₅ ⇌ [Si(C₄H₄O₅)(OH)₃]⁻ + H₂O.", "ωB97M-V": 9.8, "PBE0-D3(BJ)": 10.0, "r²SCAN-D4": 9.7, "LC-ωPBE-D3(BJ)": 10.6, "CCSD(T)": 9.9}, {"member": "q = −2", "note": "[SiO₂(OH)₂]²⁻ + C₄H₆O₅ ⇌ [Si(C₄H₃O₅)(OH)₃]²⁻ + H₂O.", "ωB97M-V": 24.4, "PBE0-D3(BJ)": 25.5, "r²SCAN-D4": 25.5, "LC-ωPBE-D3(BJ)": 25.2, "CCSD(T)": 24.1}], "agreement": {"margin": 0.5, "all methods": {"on_each_member's_sign": {"agree": 3, "disagree": 0}, "on_each_pair's_order": {"agree": 3, "disagree": 0}}, "PBE0-D3(BJ) against ωB97M-V": {"on_each_member's_sign": {"agree": 3, "disagree": 0}, "on_each_pair's_order": {"agree": 3, "disagree": 0}, "mean_difference": 0.3, "mean_absolute_difference_as_percent_of_the_mean_size": 4.4, "mean_absolute_difference_in_changes_between_members_as_percent_of_their_mean_size": 5.2}, "r²SCAN-D4 against ωB97M-V": {"on_each_member's_sign": {"agree": 3, "disagree": 0}, "on_each_pair's_order": {"agree": 3, "disagree": 0}, "mean_difference": 0.2, "mean_absolute_difference_as_percent_of_the_mean_size": 4.2, "mean_absolute_difference_in_changes_between_members_as_percent_of_their_mean_size": 5.2}, "LC-ωPBE-D3(BJ) against ωB97M-V": {"on_each_member's_sign": {"agree": 3, "disagree": 0}, "on_each_pair's_order": {"agree": 3, "disagree": 0}, "mean_difference": 0.633, "mean_absolute_difference_as_percent_of_the_mean_size": 4.9, "mean_absolute_difference_in_changes_between_members_as_percent_of_their_mean_size": 1.7}, "CCSD(T) against ωB97M-V": {"on_each_member's_sign": {"agree": 3, "disagree": 0}, "on_each_pair's_order": {"agree": 3, "disagree": 0}, "mean_difference": -0.133, "mean_absolute_difference_as_percent_of_the_mean_size": 1.6, "mean_absolute_difference_in_changes_between_members_as_percent_of_their_mean_size": 1.4}}}, {"quantity": "the product's shortest bond from the centre to that ligand, in Å", "methods_and_checks": ["B3LYP-D4 in C-PCM water, with no outer waters. Each species' form was chosen by ωB97M-V, allowing for outer waters, and so needn't be its lowest without them, or in another method."], "members": [{"member": "q = 0", "note": "In [Si(C₄H₄O₅)(OH)₂(H₂O)].", "B3LYP-D4": 1.665}, {"member": "q = −1", "note": "In [Si(C₄H₄O₅)(OH)₃]⁻.", "B3LYP-D4": 1.693}, {"member": "q = −2", "note": "In [Si(C₄H₃O₅)(OH)₃]²⁻.", "B3LYP-D4": 1.636}]}]}